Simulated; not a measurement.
{"formula": "Nb3Zn2N", "space_group": "P4_132", "property": "optical response and colour of a metal", "method": {"name": "r²SCAN", "program": "dft", "known_error": "In our tests on 21 metals, its reflectance near 633 nm missed the measured one by 4 percentage points in the median, but by 19 to 28 in copper, TiN and AuAl₂, and in an earlier test by 38 in VN."}, "notes": ["The spectrum is that of independent particles, without local fields or spin–orbit coupling. The free electrons' damping isn't calculated, but taken as 0.1 eV. The transitions between bands are smeared by 0.1 eV, and their lifetimes, which would smooth peaks and dips, are left out.", "A reflectance is a flat surface's at normal incidence, and the colour is that of its mirror reflection in daylight. They and ε are means over polarisations. The film is free-standing and has that mean ε, and the sunlight is AM1.5G. The sphere is far smaller than the wavelength, and a value for a range is a mean over photon energy.", "The lowest plasmon is taken as the first energy at which ε₁ rises through zero with an ε₂ under 2, or under 5 if that zero is sharp. The strongest peak of energy loss can lie far higher. Over 8 eV ε₁ often grazes zero, so the plasmon can be many eV wide, and another zero could have counted. Its energy hasn't been tested against measurement."], "structure": {"cell": {"a": 6.977}, "sites": [["Nb", "12d", 0.125, 0.2077, 0.4577], ["Zn", "8c", 0.0719, 0.0719, 0.0719], ["N", "4a", 0.375, 0.375, 0.375]], "relaxed_in": "r²SCAN", "starting_structure": "a calculated one from the Alexandria database"}, "values": {"unscreened_plasma_energy_of_free_electrons_eV": 1.7, "lowest_plasmon_eV": 17.4, "interband_onset_eV": null, "reflectance_percent": {"450 nm": 52, "550 nm": 54, "633 nm": 57, "650 nm": 56}, "permittivity_at_633_nm": {"ε1": 4.1, "ε2": 28}, "interband_ε2": {"0.5 eV": 58, "0.75 eV": 39, "1 eV": 38, "1.25 eV": 35, "1.5 eV": 34, "2 eV": 28, "3 eV": 18, "5 eV": 9.9}, "colour_CIELAB": {"L*": 79, "a*": 2, "b*": 3, "C*": 4}, "sunlight_absorbed_by_an_opaque_piece_percent": 43, "daylight_through_a_10_nm_film_percent": 19, "absorption_of_a_small_sphere_in_water_um2_per_um3": {"400 to 700 nm": 12, "700 to 1350 nm": 3.7}, "mean_interband_ε2_from_800_to_2500_nm": 39}, "ground_state": {"method": "r²SCAN", "program": "dft", "energy_above_hull_meV_per_atom": 0, "magnetic_order": "none"}, "notes_on_the_results": {"notes": ["The mean ε₁ first rises through zero at 2.22 eV, but with an ε₂ of 22 that is too damped to count as a plasmon. The lowest zero that is sharp, or has little loss, is the plasmon at 17.40 eV.", "The mean ε₂ of the transitions between bands is already over 1 at 0.3 eV, the lowest energy that is looked at, so no onset is given. A clear window, in which it stays under 1 just above the plasmon, is looked for only where the plasmon lies under 5 eV.", "The absorption of a small sphere of it in water has no strong, clear peak between 0.5 and 5 eV, but rises to 45 μm² per μm³ by 5 eV. The sphere's plasmon needs ε₁ near −3.5 and a small ε₂."]}, "run_times": {"this_property": ["r²SCAN single point with independent-particle optics (24 atoms, 256 k-points, 302 bands, k·p interpolation between the k-points): 3.2 min on 4 vCPUs (AMD EPYC)."]}}